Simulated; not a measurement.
{"formula": "FeCrTeO6", "space_group": "P4_2nm", "property": "effective masses", "method": {"name": "r²SCAN+U without spin–orbit coupling or phonons, as the bare bands' conductivity masses, averaged over each edge's carriers at 300 K", "program": "The DFT code and BoltzTraP2 26.3.1"}, "notes": ["A carrier's mass is the harmonic mean over directions.", "The distance to the next band is the least at one k-point, among the states within 0.1 eV of the edge.", "A density-of-states mass is that of one band with both spins which would hold as many carriers.", "The moments are held in their order, which a real crystal may have lost at 300 K. Another order, even of nearly the same energy, can halve or double a heavy mass.", "These masses can depend strongly on the U, and with the same U two codes differed by a quarter in one of our tests. Real carriers in such a crystal may hop as small polarons, which are left out.", "The remaining notes are on the crystal's structure and ground state.", "In our tests on oxides, the gap in r²SCAN with a U missed measured ones by 0.5 eV on average, and was about as often too wide as too narrow.", "r²SCAN+U can choose the wrong magnetic order, or give one to a crystal that really has none."], "caution": "Some of these results are doubtful; see the notes after them.", "values": {"electron_mass_mₑ": 2.7, "electron_masses_by_direction_mₑ": {"in the ab plane": 2.0, "along c": 6.9}, "electron_density_of_states_mass_mₑ": 2.0, "effective_density_of_conduction_states_at_300_K_per_cm3": 7.3e+19, "conduction_bottom_at": "A", "distance_to_the_next_conduction_band_of_its_spin_eV": 0.0, "distance_to_the_conduction_bottom_of_the_other_spin_eV": 0.83, "hole_mass_mₑ": 4.7, "hole_masses_by_direction_mₑ": {"in the ab plane": 3.4, "along c": 22}, "hole_density_of_states_mass_mₑ": 3.3, "effective_density_of_valence_states_at_300_K_per_cm3": 1.5e+20, "valence_top_at": "A", "distance_to_the_next_valence_band_of_its_spin_eV": 0.0, "distance_to_the_valence_top_of_the_other_spin_eV": 0.73}, "structure": {"cell": {"a": 4.592, "c": 9.066}, "sites": [["Fe", "2a", 0, 0, 0], ["Cr", "2a", 0, 0, 0.3295], ["Te", "2a", 0, 0, 0.6645], ["O", "4c", 0.1942, 0.1942, 0.8248], ["O", "4c", 0.202, 0.202, 0.1652], ["O", "4c", 0.1902, 0.1902, 0.5011]], "relaxed_in": "r²SCAN+U (U = 2.5 eV on Fe and 1 eV on Cr)", "starting_structure": "a calculated one from the Materials Project"}, "ground_state": {"method": "r²SCAN+U", "program": "dft", "energy_above_hull_meV_per_atom": 2, "magnetic_order": "ferrimagnetic"}, "notes_on_the_results": {"notes": ["The gap of these bands, 1.67 eV, is well under HSE06's, 2.84, but HSE06 can overstate the gaps of such compounds, so either may be the nearer."], "on_the_method": {"known_error": "We have no test on magnets or on bands as narrow as its holes', whose masses depend strongly on the functional and the U, and whose real carriers often hop as small polarons."}}, "run_times": {"this_property": ["r²SCAN+U single point with band energies, 6 runs (18 atoms, 192 k-points, spin-polarised): from 21 s (bands at 8 k-points) to 65 s (bands at 320 k-points) on 16 vCPUs (AMD EPYC), summing to 4.1 min.", "r²SCAN+U single point with band energies (18 atoms, 192 k-points, bands at 1 k-point, spin-polarised): 37 s on 4 vCPUs (AMD EPYC).", "BoltzTraP2, band interpolation and Boltzmann transport (18 atoms, 9 bands, 246 irreducible k-points): 13 s on 4 vCPUs (Intel Xeon).", "Together these used 69 vCPU-minutes."]}}